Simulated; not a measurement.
{"formula": "SnBi", "space_group": "C2/m", "property": "Bader charges", "method": {"name": "r²SCAN+rVV10, with Bader's analysis of the density", "program": "our DFT code", "known_error": "In our tests on over 100 crystals, our DFT code's and VASP's mean charges of an element differed by 0.01 e in the median, and by about 0.3 e at most, in perchlorates, where our DFT code's match a calculation with all the electrons."}, "notes": ["A Bader charge is not an oxidation state: in a salt it's usually smaller, and in an alloy it also counts how the atoms share the space.", "Our own script averages the atoms' charges, and gives any maximum of the density on a bond between two like atoms of a non-metal or metalloid to those atoms.", "Electrons between the atoms, as in an electride, count as an atom's unless the density has a maximum there.", "The values leave out spin–orbit coupling."], "caution": "The crystal's structure or ground state is in some doubt; see the notes after the results.", "structure": {"cell": {"a": 12.649, "b": 6.127, "c": 3.229, "beta": 103.63}, "sites": [["Sn", "4i", 0.115, 0, 0.418], ["Bi", "4i", 0.3687, 0, 0.7752]], "relaxed_in": "r²SCAN+rVV10", "starting_structure": "a calculated one from the Alexandria database"}, "values": {"mean_charges_e": {"Sn": 0.06, "Bi": -0.06}, "mean_basin_volumes_Å3": {"Sn": 28.4, "Bi": 32.4}}, "ground_state": {"method": "r²SCAN+rVV10", "program": "our DFT code", "energy_above_hull_meV_per_atom": 90, "magnetic_order": "none"}, "notes_on_the_results": {"notes": ["The remaining notes are on the crystal's structure and ground state.", "The crystal's relaxation began in space group P-1 with 4 atoms in the primitive cell, and ended within 0.03 Å of the higher symmetry of space group C2/m.", "Another structure of this formula, one built by analogy in space group Fm-3m, lies 22 meV per atom below the crystal."]}, "run_times": {"this_property": ["Our DFT code, r²SCAN+rVV10 single point with Bader charges (4 atoms, 1,980 k-points): 29 s on 16 vCPUs (Intel Xeon)."]}}